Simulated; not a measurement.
{"reaction": "TaF → Ta + F", "what": "Loss of F from tantalum monofluoride as a radical, in the gas", "about": "Each species is calculated as one uncharged molecule in vacuum, in its lowest form found, whatever its form in a real solid, liquid or vapour. Molecules are chosen to fill series, and some have never been made.", "series": ["Loss of F from MF as a radical, in the gas", "Loss of X from TaX as a radical, in the gas", "Loss of F from TaFₙ as a radical, in the gas"], "method": {"program": "The DFT code, in Gaussian basis sets, with all electrons and scalar relativity (X2C).", "structures": "Shapes, conformers and spins were searched with the learned potential OrbMol-v2. The lowest few of each spin were then relaxed in PBE0-D3(BJ), which also gave the harmonic vibrations. That used x2c-TZVPPall on C and H, and the energies' basis on other atoms.", "energies": "Single points on those structures, each with a search for lower electronic states, in x2c-TZVPPall (quadruple zeta from K on) with added diffuse functions, and with no counterpoise correction. Open shells are unrestricted, and so is a singlet where that lowers it. Each species has the spin that is lowest in ωB97M-V, which is the main method. ωB97M(2) is a double hybrid. Its second-order term can fail badly for a partly filled d shell, above all in the first row.", "CCSD(T)": "On restricted Hartree–Fock orbitals, in x2c-TZVPPall, plus MP2's change on going to x2c-QZVPPall with added diffuse functions. Hf to Hg instead have cc-pwCVTZ-PP and cc-pwCVQZ-PP, with core potentials. The valence is correlated, with any shells just under it, and the rest is frozen. It isn't extrapolated to a complete basis. Where CCSD(T)'s reference wasn't Hartree–Fock's lowest determinant, both runs of MP2 kept that reference, by maximum overlap. ", "thermal_terms": "An ideal gas at 1 bar, of rigid rotors with PBE0-D3(BJ)'s unscaled harmonic vibrations. The entropy of modes under about 100 cm⁻¹ is damped by Grimme's formula. Only one conformer counts, so entropies and free energies of floppy molecules are rough. All the methods share these terms, and the spin–orbit shift.", "charges_and_bond_orders": "Intrinsic charges and spin populations come from the DFT code's own form of intrinsic atomic orbitals, and bond orders are Wiberg–Mayer indices in similar orbitals.", "spin_orbit_coupling": "Only degenerate radicals' first-order lowering is counted, from their PBE0 orbitals, or for a free atom from the DFT code's built-in PBE atom."}, "check_against_measurements": "On 30 measured transition metals' bond enthalpies (nearly all to F, Cl or methyl, and none of them to Zr or Hf), ωB97M-V is off by a mean of 18 kJ/mol (4.8%), and passes the marks that were set beforehand. Its changes between like molecules are 23% off, and 47 of the 49 clear ones have the right sign. The other methods' mean errors are PBE0-D3(BJ) 3.7%, r²SCAN-D4 6.2%, ωB97M(2) 5.3%, CCSD(T) 3.8% on 25. CCSD(T)'s leaves out 1 case with a free Cu atom or opposed spins, withheld by a rule made after this check showed that such values can be far off.", "check_of_the_search": "Of 139 random reactions that were searched again, with 2.5 times the effort and other random starts, 0 of 263 species and 2 of 32 saddles came out over 4 kJ/mol lower. The largest fall in a barrier was 41 kJ/mol (13%). The reaction enthalpies moved by a mean of 0.1 kJ/mol (0.04%). That leaves out 1 whose repeat hadn't ended.", "doubts": ["TaF has a degenerate ground state, whose spin–orbit lowering (about 11 kJ/mol to first order) is treated only roughly, and may be missed in part or wholly. Every method shares that error.", "Ta has a degenerate ground state, whose spin–orbit lowering (about 47 kJ/mol to first order) is treated only roughly, and may be missed in part or wholly. Every method shares that error.", "Some of these results are doubtful; see the notes after them."], "products_less_reactants": {"enthalpy_at_298_K_kJ_per_mol": {"ωB97M-V": 553.9, "PBE0-D3(BJ)": 551.7, "r²SCAN-D4": 563.6, "ωB97M(2)": 561.8, "CCSD(T)": 564.1}, "agreement": "The 5 values agree on its sign. They span 12 kJ/mol, or 2% of ωB97M-V's.", "its_parts_kJ_per_mol": {"ωB97M-V electronic energy": 592.4, "spin–orbit shift": -37.9, "PBE0-D3(BJ) zero-point energy": -4.4, "heating to 298 K": 3.7}, "PBE0-D3(BJ)_entropy_at_298_K_J_per_mol_K": 105, "ωB97M-V_Gibbs_energy_at_1_bar_kJ_per_mol": {"298 K": 523, "500 K": 501, "700 K": 479}, "D3(BJ)_dispersion's_part_of_PBE0's_value_kJ_per_mol": 1.3}, "the_broken_bond_in_PBE0-D3(BJ)": {"ligand": "F", "distances_Å": {"Ta–F": 1.802}, "bond_order": 1.1, "relaxed_force_constant_N_per_m": 537, "ligand's_intrinsic_charge_e": -0.39, "ligand's_Bader_charge_e": -0.66, "electronic_energy_to_part_the_unrelaxed_fragments_kJ_per_mol": 589, "their_relaxation_afterwards_kJ_per_mol": {"the rest": 0, "the ligand": 0}}, "ceilings_on_the_rate": {"method": "A rough ceiling, as no path was searched: the equilibrium constant, times the rate at which the two products would rejoin if every collision of hard spheres 5 Å across did so, and at most kT/h. A barrier to rejoining, a change of spin or the need to line up makes the real rate lower, perhaps by powers of ten. It's the forward rate alone, in the high-pressure limit, so a small molecule at a reactor's pressure can be far slower, and a surface far faster. The rates aren't checked against measurements, and an error of 10 kJ/mol changes one 8-fold at 300 °C. The methods share their entropies, whose error can be tenfold too, and isn't in the spread.", "200 °C": {"log10_of_the_rate_per_s": {"ωB97M-V": -45.7, "PBE0-D3(BJ)": -45.4, "r²SCAN-D4": -46.7, "ωB97M(2)": -46.5, "CCSD(T)": -46.8}, "spread_across_methods_in_powers_of_ten": 1.4, "in_ωB97M-V": {"set_by": "the products' parting", "ΔH_kJ_per_mol": 555, "log10_of_the_prefactor_of_exp(−ΔH/RT)_per_s": 15.6}}, "300 °C": {"log10_of_the_rate_per_s": {"ωB97M-V": -35.0, "PBE0-D3(BJ)": -34.8, "r²SCAN-D4": -35.9, "ωB97M(2)": -35.7, "CCSD(T)": -35.9}, "spread_across_methods_in_powers_of_ten": 1.1, "in_ωB97M-V": {"set_by": "the products' parting", "ΔH_kJ_per_mol": 556, "log10_of_the_prefactor_of_exp(−ΔH/RT)_per_s": 15.6}}, "400 °C": {"log10_of_the_rate_per_s": {"ωB97M-V": -27.5, "PBE0-D3(BJ)": -27.3, "r²SCAN-D4": -28.3, "ωB97M(2)": -28.1, "CCSD(T)": -28.3}, "spread_across_methods_in_powers_of_ten": 1.0, "in_ωB97M-V": {"set_by": "the products' parting", "ΔH_kJ_per_mol": 556, "log10_of_the_prefactor_of_exp(−ΔH/RT)_per_s": 15.6}}}, "species": [{"species": "TaF", "name": "tantalum monofluoride", "formula": "FTa", "spin": "triplet", "⟨S²⟩_in_ωB97M-V": 2.077, "spins_tried": ["singlet", "triplet", "quintet"], "electronic_energies_of_other_low_spins_over_this_one_kJ_per_mol": {"quintet": {"ωB97M-V": 60.7, "PBE0-D3(BJ)": 23.6, "r²SCAN-D4": 7.7, "ωB97M(2)": 51.9}, "broken-symmetry singlet (a mixture of spins, with ⟨S²⟩ = 1.02 in ωB97M-V)": {"ωB97M-V": 36.0, "PBE0-D3(BJ)": 28.1, "r²SCAN-D4": -0.8, "ωB97M(2)": 36.9}}, "starts_relaxed": {"by the learned potential": 30, "by DFT, until clearly higher": 3}, "in_PBE0-D3(BJ)": {"bonds_to_the_centre": [{"ligand": "F", "count": 1, "distances_Å": {"Ta–F": 1.802}, "bond_order": 1.1, "relaxed_force_constant_N_per_m": 537, "ligand's_intrinsic_charge_e": -0.39}], "centre's_charge_e": {"intrinsic": 0.39, "Bader": 0.66}, "centre's_intrinsic_spin_population": 2.05, "dipole_moment_D": 0.87, "highest_filled_level_eV": -5.36, "orbital_gap_eV": 2.83, "zero_point_energy_kJ_per_mol": 4.4, "entropy_at_298_K_J_per_mol_K": 239, "strongest_harmonic_infrared_bands_[cm⁻¹,km/mol]": [[728, 32]], "atoms_Å": "Ta 0.000 0.000 0.000; F -1.512 0.560 0.804"}}, {"species": "Ta", "name": "tantalum atom", "formula": "Ta", "spin": "quartet", "⟨S²⟩_in_ωB97M-V": 3.756, "spins_tried": ["doublet", "quartet", "sextet"], "electronic_energies_of_other_low_spins_over_this_one_kJ_per_mol": {"broken-symmetry doublet (a mixture of spins, with ⟨S²⟩ = 1.81 in ωB97M-V)": {"ωB97M-V": 62.1, "PBE0-D3(BJ)": 49.4, "r²SCAN-D4": 23.3, "ωB97M(2)": 63.2}}, "in_PBE0-D3(BJ)": {"centre's_intrinsic_spin_population": 3.0, "dipole_moment_D": 0.0, "highest_filled_level_eV": -5.21, "orbital_gap_eV": 2.86, "zero_point_energy_kJ_per_mol": 0.0, "entropy_at_298_K_J_per_mol_K": 185, "atoms_Å": "Ta 0.000 0.000 0.000"}}, {"species": "F", "name": "fluorine atom", "formula": "F", "smiles": "[F]", "spin": "doublet", "⟨S²⟩_in_ωB97M-V": 0.752}], "notes_on_the_results": {"doubts": ["The DFT code warned of TaF in r²SCAN-D4 (unstable start), so that method's value is less sure.", "The DFT code warned of TaF in CCSD(T) (reference not lowest), so that method's value is less sure."]}, "run_times": ["search over shapes, conformers and spins, with the learned potential OrbMol-v2 (2 atoms): 10 s on 4 vCPUs (Intel Xeon).", "PBE0-D3(BJ) relaxations and vibrations, in the DFT code, 3 runs (1 to 2 atoms): 4 to 285 s each on 4 vCPUs (AMD EPYC).", "single points in four functionals, with PBE0's charges and bond orders, in the DFT code, 6 runs (1 to 2 atoms): 3 to 156 s each on 4 vCPUs (AMD EPYC).", "PBE0 single points without and with spin–orbit coupling, in the DFT code, 3 runs (1 to 2 atoms): 3 to 29 s each on 4 vCPUs (AMD EPYC).", "CCSD(T) in a triple-zeta basis, and MP2 in a quadruple-zeta one, in the DFT code, 4 runs (1 to 2 atoms): 4 to 105 s each on 4 vCPUs (AMD EPYC, Intel Xeon).", "PBE0-D3(BJ) single points of the two unrelaxed fragments, in the DFT code (1 atoms): 18 s on 4 vCPUs (AMD EPYC)."]}